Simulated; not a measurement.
{"formula": "Ta4Co5As5", "space_group": "I-4", "property": "point defect", "of": {"defect": "Sn on As's site", "site": ["As", "8g", 0.0946, 0.2124, 0.7512]}, "method": {"name": "r²SCAN supercell at one k-point, searched from several starting structures in PBEsol, corrected for its size, and set against HSE06's band edges", "program": "VASP 6.6.1, with our DFT code for the band edges and the permittivity, and pydefect 0.10.1 for the correction", "known_error": "Twenty-four acceptors' levels were 0.26 eV from measured ones on average, and mostly too deep; formation energies were 0.5 eV off for Schottky and Frenkel pairs, nearly all in halides, and a like calculation of neutral oxygen vacancies was 0.8 eV off."}, "notes": ["Only the nearest neighbours are listed, so longer bonds may be left out. HSE06 may make the gap of a non-magnetic compound of Co far too wide, as it does pyrite's by over 1 eV, so levels may lie nearer one edge or both than is given. The edges' error also passes into the formation energies of charged states, and of those with a shallow or localised carrier.", "The remaining notes are on the crystal's structure and ground state.", "The gap in r²SCAN is typically 20 to 30% too narrow, by our tests."], "caution": "Some of these results are doubtful; see the notes after them.", "structure": {"cell": {"a": 8.854, "c": 5.656}, "sites": [["Ta", "8g", 0.0979, 0.2003, 0.2517], ["Co", "2a", 0, 0, 0], ["Co", "8g", 0.1061, 0.7095, 0.4876], ["As", "2c", 0, 0.5, 0.25], ["As", "8g", 0.0946, 0.2124, 0.7512]], "relaxed_in": "r²SCAN", "starting_structure": "a calculated one from the Open Quantum Materials Database"}, "values": {"host_band_gap_eV": 1.89, "stable_charges": [0, -1], "further_charges_may_be_stable": true, "transition_levels": [{"charges": "0/-1", "above_valence_band_eV": 0.95, "below_conduction_band_eV": 0.94}], "formation_energy_with_fermi_level_at_valence_band_top_eV": {"0": 0.74, "-1": 1.7}, "formation_energy_with_fermi_level_in_mid_gap_eV": 0.74, "growth_for_these_energies": {"favours_the_defect": "most", "chemical_potentials_from_elements_at_0_K_eV": {"Sn": 0.0, "As": -0.65}, "in_equilibrium_with": ["elemental Co", "elemental Sn", "solid TaCoSn (structure by analogy)"]}, "unpaired_electrons": {"0": 1, "-1": 0}, "capture_of_a_carrier": {"charge_before": -1, "captures": "hole", "zero_phonon_line_eV": 0.95, "relaxation_energy_eV": 0.25, "mean_phonon_energy_meV": 27, "huang_rhys_factor": 9.2, "classical_barrier_to_nonradiative_capture_eV": 0.48, "emission_peak_if_radiative_eV": 0.7, "emission_width_at_300_K_eV": 0.28}}, "ground_state": {"method": "r²SCAN", "program": "our DFT code", "energy_above_hull_meV_per_atom": 0, "magnetic_order": "none"}, "notes_on_the_results": {"notes": ["Charges from +1 to −1 were calculated, in a supercell of 56 atoms whose images lie 10.5 Å apart. There, at one mean-value k-point, away from Γ, VASP relaxed ten defect structures with PBEsol, and then, with r²SCAN, the best at each charge that the defect held. A relaxation stops, often at its first step in the second functional, once it is predicted to gain under 4 meV more in the first or 8 meV in the second, and that gain is counted. One that runs out of steps may have up to 50 meV left. The size correction (after Kumagai and Oba) uses a static permittivity of 25. Of two sites it is on the one that is lowest at a charge of −1, by 0.06 eV in PBEsol. Its other charges were started only there, and on another site its levels may differ.", "Aligned by the mean electrostatic potential, HSE06's valence-band top lies 0.51 eV below r²SCAN's, and its conduction-band bottom 0.03 eV above r²SCAN's, whose gap is 1.34 eV with the supercell's settings. These values leave out spin–orbit coupling, which narrows the ground state's gap by 0.02 eV. Unless it is said below, a deep level stays put while those edges move, so its depth changes by that edge's shift.", "It isn't clear whether one of its orbitals shifts with a band edge from r²SCAN to HSE06, which leaves its donor level (between 1.43 and 1.88 eV below the conduction-band bottom) unsettled.", "At a charge of −1, it has 4 Co at 2.47 to 2.62 Å and 5 Ta at 2.85 to 3.02 Å, where As had 4 Co at 2.39 to 2.49 Å and 5 Ta at 2.80 to 2.90 Å. At a charge of 0, with one unpaired electron and 63% of the atoms' spin on one Co, it has 4 Co at 2.48 to 2.67 Å and 5 Ta at 2.85 to 2.99 Å, where As had 4 Co at 2.39 to 2.49 Å and 5 Ta at 2.80 to 2.90 Å.", "At a charge of −1 the defect can capture a hole from the valence-band top, which frees 0.95 eV. The atoms then move, by 2.2 amu^½ Å in mass-weighted distance, and give 0.25 eV to phonons, so the emission peaks at 0.70 eV. Of that relaxation, 0.02 eV is the correction for the cell's size, mostly for the ions' polarisation beyond it. The motion and its forces are only those within the cell. By the forces that set off that motion, the phonons' mean energy is 27 meV, and so the Huang–Rhys factor is 9.2. That makes the band 0.20 eV wide at half its height in the cold, and 0.28 eV at 300 K. The two states' parabolas cross 0.48 eV up, which is the classical barrier to capture without light. Any error in HSE06's gap passes into these energies. Stiff modes rule the phonons' mean energy, so the Huang–Rhys factor is a lower bound. In our tests in GaN, this method's emission peaks were 0.15 to 0.9 eV too low.", "These numbers aren't settled, and are only for information. With the Fermi level at the valence-band top, the formation energy came out at 1.32 eV at a charge of +1.", "With the Fermi level less than 0.19 eV below the conduction-band bottom its energy is below zero, so it would form until it had pushed the Fermi level back."]}, "run_times": {"this_property": ["Our DFT code, r²SCAN single point (14 atoms, 45 k-points): 15 s on 4 vCPUs (AMD EPYC).", "Our DFT code, HSE06 single point with band energies (14 atoms, 81 k-points, bands at 7 k-points): 3.9 min on 16 vCPUs (AMD EPYC).", "Our DFT code, r²SCAN single point with band energies (14 atoms, 5×5×5 k-mesh, bands at 4 k-points): 26 s on 4 vCPUs (AMD EPYC).", "Our DFT code, r²SCAN DFPT Γ-point phonons, permittivity and Born charges with their ground state (14 atoms, 96 k-points, further k-points of its own for the field's response): 77 s on 16 vCPUs (AMD EPYC).", "pydefect, finite-size charge corrections, 10 runs: 3 to 4 s each on 4 vCPUs (AMD EPYC), summing to 33 s.", "Its runs, timed or not, include those on the perfect crystal, and any on an element, but not those behind its hull of competing phases."]}}